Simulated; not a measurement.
{"formula": "Ba2SiN2", "space_group": "Cmce", "property": "Seebeck coefficient against doping and temperature", "of": {"carriers": "holes"}, "method": {"name": "Boltzmann equation at a constant relaxation time, on HSE06's bands with spin–orbit coupling, as our own script fitted them to its levels and r²SCAN's", "program": "The DFT code and BoltzTraP2 26.3.1", "known_error": "In our tests on five undoped semimetals at 300 K, it had the wrong sign in two, and missed the measured coefficients by 8 to 79 μV/K, while it gave another, Fe₂VAl, a false gap of about 1 eV. In later tests with the DFT code on ScAs and WSi₂, whose bands overlap by over 1 eV, it had the right signs, and missed their small coefficients by up to 7 μV/K. In our tests on 16 doped crystals with gaps under 1 eV in r²SCAN, it missed 66 measured coefficients by 20 μV/K in the median, and nine in ten by under 70."}, "notes": ["BoltzTraP2 interpolated the bands from 602 k-points that symmetry leaves distinct, and misses further points near the edges by about 3 meV.", "Each mass is that of one parabolic band with as many holes and the same conductivity or Seebeck coefficient. Those are of the holes alone, and count the undoped crystal's own among them.", "While one sign of carrier conducts, the coefficient depends on how the relaxation time changes with energy, and not on its length. The second set of values has scattering in proportion to the density of states, which in doped crystals missed measurements by more, nearly always falling short, and sometimes had the wrong sign. Among undoped semimetals it had the measured sign in CoSi, NbP, NbAs, TaAs and ScAs, but on r²SCAN's bands not in Fe₂VAl.", "Doping only moves the Fermi level in the static crystal's bands, which is crude at 10²¹ per cm³. Phonon drag and polarons are left out, and whether the crystal can be so doped or so heated isn't calculated."], "caution": "Some of these results are doubtful; see the notes after them.", "values": {"seebeck_coefficient_microvolt_per_K": null}, "structure": {"cell": {"a": 5.867, "b": 11.624, "c": 12.768}, "sites": [["Ba", "8f", 0, 0.0541, 0.1421], ["Ba", "8f", 0, 0.1424, 0.5754], ["Si", "8f", 0, 0.2357, 0.3374], ["N", "8f", 0, 0.0904, 0.3623], ["N", "8f", 0, 0.1671, 0.9374]], "relaxed_in": "r²SCAN", "starting_structure": "a guess, made by putting other elements into a known structure and scaling its cell"}, "ground_state": {"method": "r²SCAN", "program": "dft", "energy_above_hull_meV_per_atom": 201, "magnetic_order": "none"}, "notes_on_the_results": {"notes": ["The fit to HSE06's levels misses by more than our check allows. So the figures are only a guide, and aren't counted as this crystal's values.", "The bands are r²SCAN's, corrected by a fit to HSE06's own levels at 60 k-points. Near the edges the fit misses a point that is left out of it by about 43 meV, on average.", "The bands have an overlap of 0.04 eV, against an overlap of 0.08 eV in r²SCAN with spin–orbit coupling. A narrow gap or an overlap can change much with the method, and these results with it. HSE06 was made self-consistent on a thin k-mesh, which can widen a narrow gap by about 0.05 eV.", "Within 0.3 eV of their top, the valence bands have maxima at a point near k = (0, 0, 0.33) (2 valleys), at a point near k = (0, 0.11, 0.36) (4 valleys) and at a point near k = (0.08, 0.97, 0.11) (2 valleys, 0.07 eV lower). Here k is in the reciprocal axes of the conventional cell. Near the valence band's top the fit misses one of HSE06's own levels by 62 meV, so a valley there may be only the fit's, and the holes' masses and coefficients may be well off. Near the conduction band's bottom the fit misses one of HSE06's own levels by 84 meV. Valleys with a barrier of under 15 meV between them count as one.", "If the real crystal has a gap, even HSE06 may leave it too narrow or closed, since the structure was relaxed without one, which can move the bonds that set it.", "The undoped crystal's own electrons and holes change the coefficient by 10 μV/K or more up to 10²⁰ per cm³ at 300 K, up to 10²⁰ at 600 K and up to 10²¹ at 900 K, and the second set's often at heavier doping and lower temperature too. Those values, of which some even have their sign reversed, hang on the overlap, and on giving electrons and holes the same relaxation time.", "The undoped values hang on the overlap, and the coefficient above all on the assumption that electrons and holes have the same relaxation time. At 300 K the two sets disagree even in its sign, so the bands alone don't settle it.", "The values without an axis are for grains of all orientations side by side. It can conduct under 5% as well along b as it does at best, so the coefficient there is of little use, and a few carriers of the other sign can set it.", "The highest power factor is sought among the dopings of 10¹⁷ to 10²¹ per cm³ that give the coefficient the carriers' own sign, and leave the Fermi level within 0.5 eV of the overlap. At 600 and 900 K its coefficient is under 100 μV/K in size, so the carriers' own conduction of heat would leave a poor thermoelectric.", "The remaining notes are on the crystal's structure and ground state.", "The ground state's bands, in r²SCAN, touch or overlap only slightly, and that functional can close a real gap."]}, "run_times": {"this_property": ["r²SCAN+SOC single point with band energies, 11 runs (20 atoms, 144 k-points): from 38 s (bands at 6 k-points) to 1.9 min (bands at 90 k-points) on 16 vCPUs, summing to 14 min.", "Gaussian-process model of a hybrid's correction to the bands, 5 runs: 1 to 2 s each on 4 vCPUs (AMD EPYC), summing to 9 s.", "HSE06+SOC single point with band energies, 4 runs (20 atoms, 12 k-points, light settings): from 1.9 min (bands at 12 k-points) to 3.4 min (bands at 18 k-points) on 32 vCPUs, summing to 9.4 min.", "BoltzTraP2, band interpolation and Boltzmann transport (20 atoms, 7 bands, 602 irreducible k-points): 14 s on 4 vCPUs (AMD EPYC).", "BoltzTraP2, band interpolation and search for valleys (20 atoms, 7 bands, 602 irreducible k-points): 12 s on 4 vCPUs (AMD EPYC).", "Together these used 8.8 vCPU-hours."]}}